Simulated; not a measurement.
{"material": "amorphous Hf₅₄Si₂₅Al₂₁ oxynitride with 30% N", "family": "amorphous high-κ oxides", "design": {"base": "Hf", "second": "Al", "second_percent": 21, "third": "Si", "third_percent": 25, "fourth": null, "fourth_percent": 0, "nitrogen": 30}, "nominal_atomic_percent": {"Al": 7.93, "Hf": 20.39, "N": 18.67, "O": 43.56, "Si": 9.44}, "method": "One cell of this glass, which learned potentials quenched from the melt and DFT then relaxed. One cell's values scatter about the glass's. Springs kept the hot anions from pairing. So fast a quench leaves more disorder than a real glass has, and the composition may really crystallise or unmix. VASP then calculated the cells in r²SCAN+rVV10 at one k-point, without spin. A learned potential proposes how the ions follow a strain or a field, and directions in which it slides are pinned. That can leave one cell's modulus a fifth too high. The moduli are Voigt's averages, an upper bound. Neighbours are counted within 1.32 times the cation's usual distance to its three nearest anions, and their means are over the cations. The mean bond length averages each kind of bond's median. The formation energy is from the elements' crystals and molecules, with no correction. The electrons' responses are plain r²SCAN's. The spectrum is of independent electrons on a finer mesh, with the empty bands raised by HSE06's shift. Tauc's line is fitted where α is 30,000 to 200,000 per cm, and no gap is given where it ends well below the cells' lowest transitions. The index is at 633 nm, from ε∞ in a finite field, with that spectrum's dispersion.", "check_against_measurements": {"summary": "Against measurements on dense films and bulk glasses of oxides and oxynitrides, this method's mean error, and its root-mean-square error in a change, were: density 1% low and 5% (45 cases); Young's modulus 18% low and 21% (29 cases); index 1% high and 3% (34 cases); dielectric constant κ 3% low and 37% (76 cases); Tauc gap 13% low and 23% (31 cases, and 1 with no value). Over amorphous materials of all sorts, they were 1% high and 2% for 50 bond lengths, and 1% high and 13% for 53 coordination numbers. No formation energy or thermal conductivity was compared.", "properties": {"density": {"bar": "met", "least_change_taken_as_resolved": "12%"}, "Young's modulus": {"bar": "missed, with an error in a change of 21% (23% among films), against a bar of 11% and 64% for predicting no change", "least_change_taken_as_resolved": "26%"}, "refractive index": {"bar": "missed, with an error in a change of 4.1% among films, against a bar of 3.5% and 19% for predicting no change", "least_change_taken_as_resolved": "7%"}, "dielectric constant κ": {"bar": "missed, with an error in a change of 37% (45% among films), against a bar of 15% and 90% for predicting no change", "least_change_taken_as_resolved": "57%"}, "Tauc gap": {"bar": "missed, with an error in a change of 23%, against a bar of 9% and 39% for predicting no change", "least_change_taken_as_resolved": "26%"}, "mean bond length": {"bar": "missed, with an error in a change of 2.7% among films, against a bar of 2% and 22% for predicting no change", "least_change_taken_as_resolved": "4%"}, "mean coordination number": {"bar": "missed, with an error in a change of 13% (15% among films), against a bar of 10% and 69% for predicting no change", "least_change_taken_as_resolved": "17%"}}}, "atoms_in_the_cell": {"Al": 8, "Hf": 20, "N": 18, "O": 43, "Si": 9}, "density_g_per_cm3": 6.99, "youngs_modulus_gpa": 154.387, "mean_coordination": 5.189, "mean_bond_length_angstrom": 1.995, "formation_energy_ev_per_atom": -2.775, "static_dielectric_constant": 14.599, "refractive_index": 2.08, "tauc_gap_ev": 4.193, "bulk_modulus_gpa": 115.481, "shear_modulus_gpa": 60.441, "electronic_dielectric_constant": 4.164, "hse06_gap_between_levels_at_gamma_ev": 4.076, "failures": [], "structure_from_the_learned_potential": {"cubic_cell_side_angstrom": 10.629, "positions_angstrom": {"Al": [[9.1, 4.693, 2.574], [7.177, 6.707, 0.648], [10.381, 7.928, 9.306], [1.852, 7.058, 5.787], [1.617, 9.691, 7.297], [6.325, 9.144, 5.512], [9.35, 7.689, 1.83], [8.209, 0.628, 6.166]], "Hf": [[1.09, 9.079, 2.071], [3.987, 6.522, 3.443], [9.415, 2.988, 5.039], [3.965, 8.892, 0.6], [5.512, 4.162, 9.668], [6.375, 3.119, 4.138], [5.222, 10.356, 8.252], [3.852, 3.478, 2.066], [1.766, 1.708, 4.753], [7.085, 5.763, 5.476], [0.517, 2.349, 1.861], [2.48, 0.505, 9.717], [8.619, 2.939, 10.232], [5.817, 0.923, 1.0], [8.842, 10.154, 0.289], [1.957, 3.574, 9.776], [1.639, 6.13, 1.142], [4.182, 5.033, 6.274], [9.431, 7.936, 6.119], [8.945, 0.138, 3.459]], "N": [[2.843, 7.723, 1.865], [10.491, 1.614, 3.953], [1.671, 1.876, 0.296], [3.883, 3.556, 0.062], [10.248, 8.596, 0.377], [6.085, 8.411, 7.532], [7.86, 1.687, 4.685], [4.233, 7.66, 9.503], [2.588, 5.442, 4.911], [7.265, 7.088, 9.374], [7.668, 8.398, 1.375], [5.899, 4.012, 5.82], [8.039, 4.426, 4.06], [9.154, 8.661, 8.046], [4.466, 0.251, 10.157], [8.49, 5.975, 6.903], [9.089, 1.083, 9.581], [5.288, 9.772, 1.8]], "O": [[2.277, 2.557, 3.027], [9.862, 8.951, 3.119], [0.802, 3.481, 5.627], [0.88, 4.247, 0.791], [2.845, 5.196, 2.325], [9.871, 6.232, 9.298], [7.86, 4.447, 9.124], [7.562, 7.772, 5.253], [2.868, 6.669, 7.261], [5.281, 2.073, 2.553], [6.641, 2.561, 10.411], [0.042, 4.413, 3.463], [9.178, 9.967, 5.448], [10.593, 3.022, 8.902], [0.678, 0.267, 8.242], [9.206, 3.23, 1.512], [10.307, 0.394, 1.675], [4.651, 9.7, 5.074], [7.04, 9.661, 3.805], [6.736, 10.549, 6.655], [1.476, 8.22, 8.818], [2.346, 10.351, 3.369], [0.83, 8.427, 6.366], [5.103, 6.545, 5.301], [0.239, 6.237, 5.388], [7.758, 0.597, 1.643], [2.13, 9.754, 0.461], [8.598, 6.006, 1.538], [5.958, 5.476, 0.392], [0.314, 6.966, 2.313], [2.192, 10.565, 5.759], [5.081, 4.599, 3.213], [5.729, 7.373, 2.831], [5.447, 5.668, 8.036], [3.346, 2.619, 5.832], [3.782, 3.973, 8.043], [5.041, 1.664, 7.732], [9.418, 1.742, 6.919], [2.758, 8.052, 4.596], [2.427, 2.039, 8.305], [7.062, 9.872, 9.524], [3.248, 9.969, 7.979], [2.148, 5.87, 9.74]], "Si": [[10.2, 1.496, 8.387], [5.613, 7.162, 8.606], [3.11, 9.651, 4.656], [3.705, 2.455, 7.401], [6.459, 8.813, 2.514], [8.453, 5.89, 8.572], [2.716, 7.119, 8.828], [7.54, 8.637, 8.533], [0.992, 4.9, 4.763]]}}, "structure_relaxed_by_dft": {"cubic_cell_side_angstrom": 10.575, "positions_angstrom": {"Al": [[9.021, 4.684, 2.603], [6.938, 6.673, 0.852], [10.37, 7.879, 9.299], [1.83, 7.039, 5.698], [1.626, 9.641, 7.287], [6.303, 9.077, 5.516], [9.302, 7.621, 1.863], [8.157, 0.638, 6.149]], "Hf": [[1.099, 9.05, 2.109], [3.963, 6.455, 3.315], [9.386, 2.967, 5.035], [3.958, 8.839, 0.605], [5.488, 4.056, 9.509], [6.342, 3.108, 4.113], [5.221, 10.339, 8.208], [3.831, 3.439, 1.975], [1.785, 1.689, 4.702], [7.053, 5.716, 5.559], [0.501, 2.368, 1.86], [2.486, 0.528, 9.694], [8.594, 2.955, 10.195], [5.821, 0.928, 0.978], [8.875, 10.086, 0.313], [1.917, 3.586, 9.67], [1.53, 6.119, 1.086], [4.127, 5.014, 6.164], [9.389, 7.893, 6.13], [8.91, 0.124, 3.458]], "N": [[2.78, 7.685, 1.845], [10.457, 1.586, 3.949], [1.606, 1.896, 0.27], [3.869, 3.414, 10.541], [10.302, 8.493, 0.444], [6.091, 8.376, 7.515], [7.827, 1.672, 4.648], [4.213, 7.56, 9.448], [2.557, 5.44, 4.778], [7.195, 7.049, 9.41], [7.7, 8.438, 1.34], [5.856, 3.972, 5.812], [7.997, 4.416, 4.121], [9.128, 8.637, 8.093], [4.467, 0.212, 10.115], [8.489, 6.005, 6.95], [9.062, 1.095, 9.568], [5.226, 9.753, 1.842]], "O": [[2.271, 2.584, 2.995], [9.838, 8.872, 3.172], [0.817, 3.471, 5.635], [0.813, 4.239, 0.766], [2.858, 5.179, 2.156], [9.833, 6.194, 9.353], [7.818, 4.413, 9.057], [7.527, 7.695, 5.236], [2.863, 6.644, 7.163], [5.269, 2.074, 2.522], [6.637, 2.506, 10.321], [0.011, 4.328, 3.463], [9.102, 9.902, 5.464], [10.533, 3.037, 8.829], [0.676, 0.258, 8.228], [9.108, 3.215, 1.554], [10.285, 0.354, 1.702], [4.639, 9.627, 5.076], [6.99, 9.558, 3.802], [6.675, 10.536, 6.628], [1.504, 8.187, 8.773], [2.381, 10.391, 3.362], [0.831, 8.384, 6.347], [5.071, 6.521, 5.153], [0.214, 6.202, 5.364], [7.745, 0.592, 1.646], [2.141, 9.743, 0.505], [8.437, 5.995, 1.629], [5.891, 5.336, 0.326], [0.252, 6.808, 2.38], [2.184, 10.51, 5.748], [5.038, 4.583, 3.171], [5.749, 7.243, 2.394], [5.485, 5.642, 7.87], [3.358, 2.631, 5.777], [3.686, 4.029, 7.965], [5.029, 1.763, 7.8], [9.367, 1.739, 6.89], [2.702, 8.046, 4.507], [2.388, 2.036, 8.231], [7.028, 9.86, 9.515], [3.266, 9.938, 7.933], [2.11, 5.817, 9.637]], "Si": [[10.151, 1.493, 8.356], [5.604, 7.097, 8.559], [3.108, 9.624, 4.636], [3.673, 2.484, 7.361], [6.459, 8.809, 2.441], [8.408, 5.886, 8.619], [2.721, 7.06, 8.745], [7.51, 8.596, 8.562], [0.971, 4.87, 4.729]]}}, "run_times": ["melt and quench on the learned potential PET-MAD-S 1.6, 6 runs (98 to 103 atoms): 5,179 to 8,609 s each on 4 vCPUs (AMD EPYC).", "r²SCAN+rVV10 relaxation in VASP, 6 runs (98 to 103 atoms): 268 to 885 s each on 16 vCPUs (AMD EPYC, Intel Xeon).", "r²SCAN response to a field in VASP, 4 runs (98 to 103 atoms): 698 to 1,899 s each on 16 vCPUs (AMD EPYC, Intel Xeon).", "r²SCAN+rVV10 force constants in VASP, 4 runs (98 to 103 atoms): 442 to 910 s each on 16 vCPUs (Intel Xeon).", "r²SCAN+rVV10 elastic constants in VASP, 6 runs (98 to 103 atoms): 672 to 1,447 s each on 16 vCPUs (AMD EPYC, Intel Xeon).", "HSE06 levels in VASP, 4 runs (98 to 103 atoms): 127 to 196 s each on 16 vCPUs (AMD EPYC, Intel Xeon).", "r²SCAN optical spectrum in VASP, 4 runs (98 to 103 atoms): 442 to 568 s each on 16 vCPUs (AMD EPYC, Intel Xeon)."]}